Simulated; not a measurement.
{"material": "amorphous Be₁O₀.₆₁N₀.₂₆ on InSb", "family": "amorphous insulators on silicon, germanium and other cubic channels", "design": {"channel": "InSb", "host": "Be", "guest": null, "share": 0.3, "nitrogen": 0.3}, "what": "one periodic stack of amorphous Be₁O₀.₆₁N₀.₂₆ and InSb(001), with two interfaces", "formula": "Be126In48N36O84Sb40", "method": "A stack is periodic, with two abrupt interfaces on InSb(001), and has no native oxide, interlayer, hydrogen or fixed charge. Both of the channel's faces end in In. The insulator has just enough extra anions to take the electrons of the faces' cut bonds. The insulator was melted and quenched between the faces by the learned potential PET-MAD, with every mass set to 25 u, under restraints that keep the channel whole, its back bonds free of anions, the anions apart and the film unpolarised. Then r²SCAN relaxed it for up to about eight steps at one k-point, with the channel's inner planes held, and lined up the two sides by the potentials at their atoms. The insulator's edges are medians over 6 cells of the glass alone, which PET-MAD quenched and r²SCAN relaxed. They are from PBE0 with 1/ε∞ of exact exchange, in one snapshot of PET-MAD's zero-point and 300 K vibrations. The channel's edges are HSE06's at r²SCAN's lattice, with the valence edge raised as spin–orbit coupling raises r²SCAN's. The code is our DFT code, but for the channel's lattice and spin–orbit shift and the glass's ε∞, which are VASP's.", "check_against_measurements": {"summary": "This method failed its check, against internal photoemission from one group on 12 channels and photoemission from seven groups on silicon. Between channels, a change in the insulator's conduction edge over the channel's valence edge was 0.68 eV off (root mean square), where 0.5 was allowed and predicting no change gives 0.70. A change of insulator was 0.69 eV off for electrons, against 0.64, and 0.87 for holes, against 0.92. Without silica, both were about twice as far off as predicting no change. Against internal photoemission, the conduction edges of insulators other than silica lay 0.5 eV too low on silicon, on average, and 0.5 eV too high on germanium. Barriers for holes were 0.7 eV too high on average, and Al₂O₃'s and HfO₂'s on silicon 0.9 to 2.3 eV too high. Nine of the alloy channels weren't compared, SiGe among them. The channel's gap, which the barrier for electrons subtracts, is unchecked, as are the density, the permittivity and the bonds.", "properties": {}}, "caveats": ["The potential feels no long-range field, and it sets where the ions near the interface end up, and so the interface's dipole. Melting eight pairs again in r²SCAN moved their mean barriers by up to 0.7 eV, and the standard errors leave that out.", "A stack has a gap if r²SCAN gives it over 0.3 eV at its one k-point. The others are averaged in, and the mean is unsound if they are the majority.", "By our own rule, a cell is partly crystallised if its cations' strongest Bragg peak is over half a perfect crystal's. Glassy ones have 0.15 to 0.4 of it, and some lie between.", "The hybrid's gaps of these glasses can miss those of real films by about 2 eV either way. Silica's is 9.9 eV against a measured 8.9 (Afanas'ev and Stesmans, 2000)."], "caution": "Some of these results are doubtful; see the notes after them.", "this_stack": {"electron_barrier_ev": 4.676, "hole_barrier_ev": 1.892, "r2scan_gap_at_one_k_point_ev": 0.06}, "mean_of_all_stacks": {"electron_barrier_ev": 4.282, "hole_barrier_ev": 2.287, "percent_with_a_gap": 90.0}, "partly_crystallised": false, "strongest_bragg_peak_of_the_cations": 0.149, "mean_atom_of_the_channel_faces": {"bonds_to_insulator_anions": 1.75, "bonds_to_insulator_cations": 0.438, "bonds_along_the_face": 0.125, "share_with_under_four_bonds": 0.062}, "largest_force_left_ev_angstrom": 0.133, "quench_ps": 15.0, "structure_from_learned_potential": {"lattice_angstrom": [[13.113, 0.0, 0.0], [0.0, 13.113, 0.0], [0.0, 0.0, 30.89]], "sites_fractional": [["In", 0.0382, 0.9924, 0.527], ["In", 0.2538, 0.3071, 0.5274], ["In", 0.9945, 0.4971, 0.5307], ["In", 0.3188, 0.8185, 0.5281], ["In", 0.4783, 0.9616, 0.523], ["In", 0.7845, 0.2794, 0.519], ["In", 0.5259, 0.5351, 0.5391], ["In", 0.7075, 0.7286, 0.5231], ["Sb", 0.1189, 0.3915, 0.4692], ["Sb", 0.3787, 0.1441, 0.4857], ["Sb", 0.1511, 0.8728, 0.4726], ["Sb", 0.3788, 0.6315, 0.4834], ["Sb", 0.6243, 0.3894, 0.4796], ["Sb", 0.89, 0.1185, 0.4795], ["Sb", 0.6216, 0.8739, 0.4667], ["Sb", 0.8768, 0.6349, 0.4808], ["In", 0.999, 0.2479, 0.4234], ["In", 0.2635, 0.0179, 0.4251], ["In", 0.0026, 0.7525, 0.4253], ["In", 0.2605, 0.5109, 0.424], ["In", 0.5045, 0.2562, 0.4267], ["In", 0.7583, 0.0068, 0.4241], ["In", 0.4933, 0.7422, 0.4222], ["In", 0.7555, 0.5067, 0.4257], ["Sb", 0.125, 0.125, 0.3714], ["Sb", 0.375, 0.375, 0.3714], ["Sb", 0.125, 0.625, 0.3714], ["Sb", 0.375, 0.875, 0.3714], ["Sb", 0.625, 0.125, 0.3714], ["Sb", 0.875, 0.375, 0.3714], ["Sb", 0.625, 0.625, 0.3714], ["Sb", 0.875, 0.875, 0.3714], ["In", 0.0, 0.0, 0.3184], ["In", 0.25, 0.25, 0.3184], ["In", 0.0, 0.5, 0.3184], ["In", 0.25, 0.75, 0.3184], ["In", 0.5, 0.0, 0.3184], ["In", 0.75, 0.25, 0.3184], ["In", 0.5, 0.5, 0.3184], ["In", 0.75, 0.75, 0.3184], ["Sb", 0.125, 0.375, 0.2653], ["Sb", 0.375, 0.125, 0.2653], ["Sb", 0.125, 0.875, 0.2653], ["Sb", 0.375, 0.625, 0.2653], ["Sb", 0.625, 0.375, 0.2653], ["Sb", 0.875, 0.125, 0.2653], ["Sb", 0.625, 0.875, 0.2653], ["Sb", 0.875, 0.625, 0.2653], ["In", 0.0, 0.25, 0.2123], ["In", 0.25, 0.0, 0.2123], ["In", 0.0, 0.75, 0.2123], ["In", 0.25, 0.5, 0.2123], ["In", 0.5, 0.25, 0.2123], ["In", 0.75, 0.0, 0.2123], ["In", 0.5, 0.75, 0.2123], ["In", 0.75, 0.5, 0.2123], ["Sb", 0.125, 0.125, 0.1592], ["Sb", 0.375, 0.375, 0.1592], ["Sb", 0.125, 0.625, 0.1592], ["Sb", 0.375, 0.875, 0.1592], ["Sb", 0.625, 0.125, 0.1592], ["Sb", 0.875, 0.375, 0.1592], ["Sb", 0.625, 0.625, 0.1592], ["Sb", 0.875, 0.875, 0.1592], ["In", 0.0137, 0.9875, 0.1077], ["In", 0.2433, 0.2546, 0.1065], ["In", 0.999, 0.5022, 0.1061], ["In", 0.2441, 0.7534, 0.1044], ["In", 0.4921, 0.009, 0.1066], ["In", 0.7533, 0.2448, 0.1103], ["In", 0.4917, 0.5077, 0.1063], ["In", 0.7378, 0.7583, 0.1049], ["Sb", 0.1353, 0.3903, 0.0505], ["Sb", 0.3528, 0.1188, 0.0494], ["Sb", 0.104, 0.8527, 0.0472], ["Sb", 0.3817, 0.6428, 0.0488], ["Sb", 0.605, 0.3534, 0.0615], ["Sb", 0.8837, 0.1223, 0.0628], ["Sb", 0.614, 0.8925, 0.0524], ["Sb", 0.8442, 0.6029, 0.0566], ["In", 0.9851, 0.268, 0.0131], ["In", 0.2648, 0.9517, 0.0012], ["In", 0.9175, 0.747, 0.9988], ["In", 0.264, 0.5188, 0.9934], ["In", 0.4639, 0.2696, 0.0038], ["In", 0.7753, 0.9931, 0.0055], ["In", 0.488, 0.7834, 0.9905], ["In", 0.704, 0.4795, 0.0054], ["N", 0.1694, 0.534, 0.9346], ["Be", 0.6478, 0.4679, 0.7686], ["Be", 0.1999, 0.714, 0.6031], ["O", 0.862, 0.2356, 0.812], ["Be", 0.3974, 0.7455, 0.662], ["Be", 0.0838, 0.3205, 0.8469], ["N", 0.6577, 0.7781, 0.6363], ["Be", 0.8497, 0.3875, 0.5859], ["Be", 0.7855, 0.6213, 0.8042], ["Be", 0.6361, 0.1342, 0.6687], ["N", 0.3547, 0.8566, 0.9594], ["O", 0.0993, 0.9311, 0.7377], ["Be", 0.0726, 0.9826, 0.9303], ["Be", 0.2372, 0.4014, 0.8011], ["Be", 0.2393, 0.8306, 0.9333], ["O", 0.9308, 0.0861, 0.6421], ["N", 0.6296, 0.9662, 0.8356], ["Be", 0.8822, 0.503, 0.6358], ["Be", 0.993, 0.873, 0.7276], ["O", 0.2866, 0.8195, 0.75], ["Be", 0.8587, 0.8319, 0.7935], ["O", 0.09, 0.1203, 0.6963], ["Be", 0.6752, 0.9424, 0.5877], ["N", 0.0498, 0.4217, 0.7009], ["Be", 0.4527, 0.2481, 0.7276], ["Be", 0.626, 0.8591, 0.6722], ["Be", 0.5609, 0.5756, 0.6721], ["O", 0.7594, 0.4018, 0.9459], ["Be", 0.3221, 0.8753, 0.8006], ["N", 0.1912, 0.1311, 0.7752], ["Be", 0.5063, 0.4411, 0.7218], ["Be", 0.7302, 0.323, 0.9056], ["Be", 0.0731, 0.136, 0.749], ["N", 0.6118, 0.761, 0.9465], ["Be", 0.4376, 0.8836, 0.8454], ["Be", 0.7916, 0.8253, 0.7226], ["Be", 0.6343, 0.09, 0.8532], ["Be", 0.6211, 0.9536, 0.7232], ["O", 0.9875, 0.6584, 0.9506], ["O", 0.1898, 0.9525, 0.9318], ["N", 0.4132, 0.1507, 0.757], ["Be", 0.7549, 0.9766, 0.8298], ["Be", 0.9902, 0.0261, 0.6071], ["Be", 0.1369, 0.9972, 0.8347], ["Be", 0.5169, 0.2335, 0.6479], ["O", 0.283, 0.1999, 0.6082], ["Be", 0.8983, 0.5891, 0.9336], ["N", 0.9566, 0.598, 0.6508], ["O", 0.4964, 0.879, 0.8922], ["Be", 0.9846, 0.1644, 0.6724], ["Be", 0.1587, 0.2628, 0.7787], ["Be", 0.0609, 0.7994, 0.9016], ["Be", 0.0617, 0.6873, 0.7297], ["Be", 0.9087, 0.4516, 0.8071], ["Be", 0.1021, 0.648, 0.9398], ["Be", 0.7449, 0.4526, 0.8421], ["Be", 0.5436, 0.083, 0.6057], ["Be", 0.8361, 0.9263, 0.5815], ["Be", 0.0826, 0.8207, 0.653], ["O", 0.7455, 0.8529, 0.5653], ["Be", 0.6937, 0.1251, 0.7711], ["Be", 0.1863, 0.274, 0.6107], ["Be", 0.7091, 0.5077, 0.9244], ["Be", 0.0343, 0.2626, 0.9179], ["O", 0.2026, 0.9277, 0.8043], ["N", 0.6328, 0.6348, 0.5691], ["Be", 0.0848, 0.5107, 0.8235], ["Be", 0.9481, 0.1935, 0.7824], ["O", 0.4573, 0.2604, 0.9371], ["O", 0.1011, 0.2668, 0.6443], ["O", 0.11, 0.3542, 0.9208], ["N", 0.6055, 0.5442, 0.9575], ["Be", 0.8763, 0.3722, 0.9283], ["Be", 0.2817, 0.5821, 0.814], ["Be", 0.4587, 0.9667, 0.6588], ["O", 0.0908, 0.0676, 0.5851], ["N", 0.9362, 0.2639, 0.9502], ["O", 0.603, 0.6573, 0.7026], ["Be", 0.0557, 0.1081, 0.8755], ["N", 0.1684, 0.7381, 0.9184], ["Be", 0.453, 0.3986, 0.7896], ["N", 0.954, 0.9279, 0.5761], ["Be", 0.5467, 0.9796, 0.7992], ["O", 0.0378, 0.259, 0.7634], ["Be", 0.4214, 0.1041, 0.8752], ["Be", 0.7885, 0.3108, 0.7803], ["Be", 0.3928, 0.6913, 0.8565], ["O", 0.8761, 0.7791, 0.6192], ["N", 0.8531, 0.0438, 0.9487], ["Be", 0.5197, 0.1171, 0.7346], ["Be", 0.6985, 0.4538, 0.6786], ["Be", 0.3014, 0.3497, 0.7184], ["Be", 0.3593, 0.5377, 0.6949], ["Be", 0.2057, 0.4178, 0.9138], ["Be", 0.6977, 0.7149, 0.6821], ["O", 0.2752, 0.9946, 0.6057], ["O", 0.7855, 0.0564, 0.7891], ["O", 0.0833, 0.5366, 0.5829], ["O", 0.3572, 0.4111, 0.822], ["O", 0.9628, 0.6033, 0.7346], ["O", 0.7622, 0.3013, 0.5839], ["Be", 0.5538, 0.5673, 0.884], ["O", 0.2688, 0.4627, 0.6961], ["N", 0.6073, 0.1775, 0.6204], ["Be", 0.8147, 0.062, 0.6449], ["O", 0.7393, 0.5483, 0.7655], ["Be", 0.7775, 0.6189, 0.8715], ["Be", 0.1576, 0.8416, 0.7684], ["Be", 0.917, 0.7241, 0.6627], ["O", 0.9489, 0.4815, 0.9208], ["Be", 0.2468, 0.0297, 0.9005], ["Be", 0.8786, 0.6825, 0.7439], ["Be", 0.3395, 0.3068, 0.6112], ["Be", 0.3611, 0.4792, 0.8676], ["O", 0.6535, 0.4936, 0.8747], ["O", 0.4441, 0.3211, 0.6314], ["Be", 0.598, 0.6944, 0.8289], ["O", 0.8099, 0.506, 0.5934], ["Be", 0.0374, 0.7136, 0.8221], ["Be", 0.1379, 0.9962, 0.6959], ["Be", 0.6514, 0.2906, 0.7121], ["O", 0.6445, 0.5203, 0.6425], ["O", 0.1897, 0.5118, 0.8039], ["O", 0.1841, 0.086, 0.8648], ["Be", 0.7838, 0.1459, 0.8275], ["O", 0.6288, 0.4092, 0.7204], ["O", 0.5384, 0.112, 0.8853], ["Be", 0.624, 0.2873, 0.8282], ["Be", 0.4773, 0.6094, 0.7776], ["Be", 0.1615, 0.9991, 0.6117], ["O", 0.3082, 0.3776, 0.8973], ["Be", 0.4974, 0.4939, 0.951], ["Be", 0.6984, 0.2571, 0.6193], ["O", 0.3616, 0.0255, 0.9037], ["O", 0.5969, 0.0421, 0.7555], ["O", 0.0259, 0.0047, 0.8501], ["Be", 0.0393, 0.6277, 0.6149], ["O", 0.3579, 0.7993, 0.8391], ["Be", 0.9775, 0.8128, 0.5948], ["N", 0.5534, 0.2082, 0.7005], ["Be", 0.7048, 0.8449, 0.9467], ["Be", 0.2271, 0.6324, 0.8984], ["Be", 0.9596, 0.9057, 0.8503], ["Be", 0.4376, 0.2218, 0.8023], ["Be", 0.4601, 0.4399, 0.6351], ["O", 0.1203, 0.9361, 0.6518], ["Be", 0.6057, 0.7338, 0.7404], ["Be", 0.7622, 0.7906, 0.6112], ["Be", 0.2265, 0.6143, 0.6706], ["O", 0.4362, 0.5027, 0.5923], ["O", 0.2709, 0.2301, 0.6995], ["O", 0.4397, 0.0683, 0.6317], ["N", 0.8169, 0.8503, 0.9728], ["N", 0.2543, 0.6026, 0.6182], ["N", 0.8178, 0.477, 0.6869], ["Be", 0.3092, 0.8884, 0.6232], ["N", 0.8183, 0.7105, 0.6989], ["O", 0.9264, 0.3828, 0.6292], ["Be", 0.9307, 0.136, 0.9426], ["O", 0.6622, 0.1751, 0.8166], ["N", 0.0047, 0.413, 0.8357], ["Be", 0.5762, 0.7059, 0.6102], ["N", 0.422, 0.9646, 0.8064], ["Be", 0.0301, 0.5476, 0.6934], ["O", 0.2609, 0.0095, 0.7171], ["Be", 0.8159, 0.4819, 0.7386], ["Be", 0.6023, 0.939, 0.8841], ["Be", 0.7654, 0.0296, 0.9131], ["Be", 0.1974, 0.5034, 0.5955], ["Be", 0.164, 0.2103, 0.6811], ["N", 0.3135, 0.5963, 0.8653], ["Be", 0.3181, 0.7037, 0.7427], ["O", 0.3321, 0.6641, 0.6943], ["O", 0.3568, 0.6255, 0.7771], ["N", 0.6226, 0.2976, 0.8857], ["Be", 0.3826, 0.0793, 0.7997], ["O", 0.9675, 0.0889, 0.7643], ["N", 0.5162, 0.6757, 0.8689], ["O", 0.7502, 0.1069, 0.6815], ["O", 0.682, 0.9459, 0.9213], ["O", 0.572, 0.9679, 0.676], ["O", 0.5732, 0.9906, 0.5757], ["Be", 0.2892, 0.1382, 0.7351], ["O", 0.0168, 0.2278, 0.868], ["O", 0.4773, 0.4688, 0.8974], ["O", 0.8611, 0.7148, 0.7902], ["O", 0.8475, 0.8991, 0.8351], ["N", 0.7799, 0.6138, 0.925], ["O", 0.0022, 0.8891, 0.93], ["N", 0.1944, 0.2947, 0.8299], ["O", 0.8325, 0.3343, 0.8821], ["O", 0.7359, 0.234, 0.7445], ["Be", 0.9802, 0.3442, 0.7323], ["O", 0.9058, 0.3723, 0.5397], ["Be", 0.5445, 0.7639, 0.9025], ["O", 0.4615, 0.688, 0.626], ["N", 0.4667, 0.5029, 0.6801], ["Be", 0.9181, 0.298, 0.851], ["Be", 0.0298, 0.3635, 0.6556], ["O", 0.7626, 0.084, 0.8698], ["O", 0.0896, 0.7437, 0.7754], ["O", 0.2788, 0.8002, 0.592], ["O", 0.4185, 0.3575, 0.7376], ["N", 0.3784, 0.8701, 0.6672], ["Be", 0.1923, 0.0083, 0.7626], ["O", 0.7094, 0.675, 0.8386], ["O", 0.7017, 0.3777, 0.8061], ["Be", 0.3807, 0.5995, 0.6117], ["O", 0.8774, 0.3949, 0.7634], ["Be", 0.8503, 0.358, 0.6697], ["Be", 0.9542, 0.5175, 0.8627], ["Be", 0.7037, 0.5513, 0.6008], ["O", 0.5515, 0.7019, 0.7824], ["N", 0.6655, 0.8405, 0.723], ["O", 0.7338, 0.3023, 0.667], ["Be", 0.3092, 0.3036, 0.8501], ["Be", 0.8952, 0.9244, 0.946], ["Be", 0.408, 0.9261, 0.9215], ["N", 0.2409, 0.3766, 0.5884], ["Be", 0.5767, 0.4046, 0.8838], ["Be", 0.5431, 0.2198, 0.9046], ["Be", 0.7957, 0.21, 0.6999], ["Be", 0.3144, 0.9007, 0.711], ["O", 0.0362, 0.6049, 0.8452], ["Be", 0.8809, 0.0091, 0.7651], ["O", 0.5162, 0.3055, 0.8067], ["N", 0.841, 0.5309, 0.8391], ["O", 0.0215, 0.8039, 0.8547], ["O", 0.1331, 0.6198, 0.7], ["Be", 0.1637, 0.4355, 0.7188], ["Be", 0.2314, 0.168, 0.828], ["O", 0.2128, 0.3572, 0.7539], ["O", 0.0153, 0.7858, 0.6928], ["Be", 0.6697, 0.653, 0.9468], ["N", 0.0801, 0.7474, 0.6095], ["O", 0.767, 0.9955, 0.6097], ["O", 0.5221, 0.4974, 0.7749], ["Be", 0.0624, 0.461, 0.9303], ["O", 0.9125, 0.2541, 0.6952], ["N", 0.8806, 0.8929, 0.7469], ["O", 0.0428, 0.098, 0.9277], ["Be", 0.3996, 0.3627, 0.9288], ["O", 0.4055, 0.4315, 0.9725], ["Be", 0.3314, 0.0934, 0.6159], ["N", 0.3627, 0.1759, 0.8392], ["Be", 0.8717, 0.5923, 0.6896]]}, "structure_after_r2scan": {"lattice_angstrom": [[13.113, 0.0, 0.0], [0.0, 13.113, 0.0], [0.0, 0.0, 30.89]], "sites_fractional": [["In", 0.0327, 0.9884, 0.5278], ["In", 0.2626, 0.296, 0.5261], ["In", 0.0026, 0.4858, 0.5263], ["In", 0.319, 0.8113, 0.5305], ["In", 0.4799, 0.9531, 0.5256], ["In", 0.7875, 0.2724, 0.5192], ["In", 0.5299, 0.5255, 0.54], ["In", 0.71, 0.718, 0.5231], ["Sb", 0.1267, 0.3807, 0.4673], ["Sb", 0.3828, 0.1348, 0.4852], ["Sb", 0.1512, 0.8692, 0.4744], ["Sb", 0.3815, 0.6258, 0.4843], ["Sb", 0.6264, 0.3819, 0.4801], ["Sb", 0.8886, 0.1117, 0.4787], ["Sb", 0.6226, 0.8656, 0.4678], ["Sb", 0.8811, 0.6297, 0.4805], ["In", 0.9966, 0.2445, 0.4234], ["In", 0.2605, 0.0137, 0.4258], ["In", 0.0039, 0.7537, 0.4258], ["In", 0.2612, 0.5113, 0.4242], ["In", 0.5029, 0.2532, 0.4268], ["In", 0.7535, 0.0012, 0.4244], ["In", 0.4911, 0.7402, 0.4224], ["In", 0.7543, 0.5045, 0.4264], ["Sb", 0.125, 0.125, 0.3714], ["Sb", 0.375, 0.375, 0.3714], ["Sb", 0.125, 0.625, 0.3714], ["Sb", 0.375, 0.875, 0.3714], ["Sb", 0.625, 0.125, 0.3714], ["Sb", 0.875, 0.375, 0.3714], ["Sb", 0.625, 0.625, 0.3714], ["Sb", 0.875, 0.875, 0.3714], ["In", 0.0, 0.0, 0.3184], ["In", 0.25, 0.25, 0.3184], ["In", 0.0, 0.5, 0.3184], ["In", 0.25, 0.75, 0.3184], ["In", 0.5, 0.0, 0.3184], ["In", 0.75, 0.25, 0.3184], ["In", 0.5, 0.5, 0.3184], ["In", 0.75, 0.75, 0.3184], ["Sb", 0.125, 0.375, 0.2653], ["Sb", 0.375, 0.125, 0.2653], ["Sb", 0.125, 0.875, 0.2653], ["Sb", 0.375, 0.625, 0.2653], ["Sb", 0.625, 0.375, 0.2653], ["Sb", 0.875, 0.125, 0.2653], ["Sb", 0.625, 0.875, 0.2653], ["Sb", 0.875, 0.625, 0.2653], ["In", 0.0, 0.25, 0.2123], ["In", 0.25, 0.0, 0.2123], ["In", 0.0, 0.75, 0.2123], ["In", 0.25, 0.5, 0.2123], ["In", 0.5, 0.25, 0.2123], ["In", 0.75, 0.0, 0.2123], ["In", 0.5, 0.75, 0.2123], ["In", 0.75, 0.5, 0.2123], ["Sb", 0.125, 0.125, 0.1592], ["Sb", 0.375, 0.375, 0.1592], ["Sb", 0.125, 0.625, 0.1592], ["Sb", 0.375, 0.875, 0.1592], ["Sb", 0.625, 0.125, 0.1592], ["Sb", 0.875, 0.375, 0.1592], ["Sb", 0.625, 0.625, 0.1592], ["Sb", 0.875, 0.875, 0.1592], ["In", 0.0144, 0.9871, 0.1076], ["In", 0.2456, 0.2519, 0.106], ["In", 0.9985, 0.5028, 0.1062], ["In", 0.2471, 0.75, 0.1036], ["In", 0.494, 0.0075, 0.106], ["In", 0.7543, 0.2436, 0.1104], ["In", 0.494, 0.5056, 0.1057], ["In", 0.74, 0.7562, 0.1047], ["Sb", 0.1378, 0.3915, 0.0519], ["Sb", 0.3573, 0.1187, 0.0483], ["Sb", 0.1079, 0.8533, 0.0467], ["Sb", 0.3864, 0.6402, 0.0479], ["Sb", 0.6086, 0.352, 0.0606], ["Sb", 0.8854, 0.1218, 0.0629], ["Sb", 0.6187, 0.8917, 0.0522], ["Sb", 0.8484, 0.6037, 0.0556], ["In", 0.9933, 0.2644, 0.014], ["In", 0.2731, 0.9496, 0.0005], ["In", 0.9304, 0.7473, 0.9987], ["In", 0.269, 0.5121, 0.994], ["In", 0.4666, 0.2702, 0.0024], ["In", 0.7812, 0.9905, 0.0054], ["In", 0.4975, 0.7789, 0.9906], ["In", 0.7126, 0.4758, 0.0047], ["N", 0.1772, 0.5278, 0.9354], ["Be", 0.6548, 0.4611, 0.7679], ["Be", 0.2036, 0.698, 0.6065], ["O", 0.8702, 0.2291, 0.8122], ["Be", 0.3994, 0.7385, 0.6606], ["Be", 0.0904, 0.3125, 0.8456], ["N", 0.6563, 0.7616, 0.6378], ["Be", 0.8598, 0.3778, 0.585], ["Be", 0.7902, 0.6161, 0.8041], ["Be", 0.6441, 0.1297, 0.6692], ["N", 0.364, 0.8523, 0.9601], ["O", 0.1071, 0.9204, 0.7364], ["Be", 0.0817, 0.9773, 0.9325], ["Be", 0.2435, 0.3955, 0.8005], ["Be", 0.25, 0.8239, 0.9342], ["O", 0.938, 0.0714, 0.6451], ["N", 0.6388, 0.9584, 0.8363], ["Be", 0.8872, 0.4887, 0.635], ["Be", 0.9955, 0.8762, 0.7246], ["O", 0.2955, 0.8128, 0.7505], ["Be", 0.8653, 0.8264, 0.7942], ["O", 0.0994, 0.1144, 0.6957], ["Be", 0.6882, 0.9423, 0.584], ["N", 0.0584, 0.4163, 0.7014], ["Be", 0.4589, 0.2389, 0.7273], ["Be", 0.6273, 0.8465, 0.6723], ["Be", 0.5778, 0.5583, 0.6751], ["O", 0.7683, 0.3973, 0.9463], ["Be", 0.33, 0.869, 0.8012], ["N", 0.1975, 0.1238, 0.7753], ["Be", 0.5135, 0.4309, 0.7219], ["Be", 0.7405, 0.3159, 0.9057], ["Be", 0.0812, 0.1294, 0.7483], ["N", 0.6202, 0.7554, 0.9467], ["Be", 0.4451, 0.8758, 0.8462], ["Be", 0.7961, 0.8176, 0.726], ["Be", 0.6412, 0.0831, 0.8532], ["Be", 0.6253, 0.9429, 0.723], ["O", 0.9963, 0.6513, 0.9525], ["O", 0.1986, 0.9479, 0.9325], ["N", 0.4211, 0.1428, 0.7578], ["Be", 0.7633, 0.9703, 0.8305], ["Be", 0.9966, 0.0151, 0.6089], ["Be", 0.1448, 0.9922, 0.8346], ["Be", 0.5263, 0.2298, 0.6485], ["O", 0.2951, 0.1916, 0.6063], ["Be", 0.9069, 0.5829, 0.9347], ["N", 0.9749, 0.5791, 0.6513], ["O", 0.5038, 0.8735, 0.8929], ["Be", 0.9876, 0.1487, 0.6763], ["Be", 0.1663, 0.2557, 0.7783], ["Be", 0.0704, 0.7958, 0.9047], ["Be", 0.0832, 0.6543, 0.7445], ["Be", 0.915, 0.4457, 0.8075], ["Be", 0.1107, 0.6413, 0.9412], ["Be", 0.7474, 0.4525, 0.8401], ["Be", 0.5536, 0.0779, 0.6052], ["Be", 0.846, 0.8978, 0.5896], ["Be", 0.0855, 0.8234, 0.6494], ["O", 0.7461, 0.843, 0.5651], ["Be", 0.7, 0.1164, 0.7714], ["Be", 0.2, 0.2676, 0.6094], ["Be", 0.7178, 0.5017, 0.9239], ["Be", 0.044, 0.2577, 0.9186], ["O", 0.2095, 0.922, 0.8041], ["N", 0.638, 0.6238, 0.5702], ["Be", 0.0919, 0.5029, 0.8255], ["Be", 0.9547, 0.1875, 0.7815], ["O", 0.4658, 0.2571, 0.9359], ["O", 0.1189, 0.267, 0.6443], ["O", 0.1199, 0.3475, 0.9232], ["N", 0.6127, 0.5389, 0.9573], ["Be", 0.8852, 0.3653, 0.9291], ["Be", 0.2878, 0.5746, 0.8135], ["Be", 0.4639, 0.9563, 0.6569], ["O", 0.093, 0.0617, 0.585], ["N", 0.9462, 0.2577, 0.9514], ["O", 0.6169, 0.6415, 0.705], ["Be", 0.0646, 0.1017, 0.8765], ["N", 0.1771, 0.7321, 0.9205], ["Be", 0.4605, 0.3915, 0.7901], ["N", 0.963, 0.9141, 0.5788], ["Be", 0.5553, 0.9715, 0.8], ["O", 0.0455, 0.2536, 0.7634], ["Be", 0.4291, 0.0996, 0.8759], ["Be", 0.7957, 0.3046, 0.7809], ["Be", 0.3982, 0.6851, 0.857], ["O", 0.8698, 0.7732, 0.6171], ["N", 0.8604, 0.0399, 0.9491], ["Be", 0.5271, 0.108, 0.7348], ["Be", 0.7099, 0.4331, 0.6767], ["Be", 0.31, 0.3387, 0.7188], ["Be", 0.373, 0.5365, 0.6972], ["Be", 0.2144, 0.4109, 0.9146], ["Be", 0.7033, 0.7064, 0.6833], ["O", 0.284, 0.9877, 0.6], ["O", 0.7933, 0.0505, 0.7896], ["O", 0.0922, 0.5212, 0.5793], ["O", 0.363, 0.4062, 0.8213], ["O", 0.9763, 0.5966, 0.7385], ["O", 0.7734, 0.2912, 0.5844], ["Be", 0.5599, 0.5604, 0.885], ["O", 0.2748, 0.4682, 0.6969], ["N", 0.6155, 0.1727, 0.6211], ["Be", 0.8214, 0.0494, 0.647], ["O", 0.7472, 0.5408, 0.7656], ["Be", 0.7851, 0.6127, 0.8718], ["Be", 0.1664, 0.8337, 0.7689], ["Be", 0.9076, 0.7525, 0.6651], ["O", 0.9573, 0.475, 0.9215], ["Be", 0.2552, 0.0255, 0.9011], ["Be", 0.889, 0.6738, 0.7443], ["Be", 0.3522, 0.2985, 0.609], ["Be", 0.3656, 0.4719, 0.8669], ["O", 0.66, 0.4886, 0.8749], ["O", 0.453, 0.315, 0.6319], ["Be", 0.6037, 0.6877, 0.8299], ["O", 0.8178, 0.4962, 0.5936], ["Be", 0.0548, 0.706, 0.8283], ["Be", 0.1512, 0.9871, 0.6952], ["Be", 0.6566, 0.282, 0.7145], ["O", 0.6518, 0.5015, 0.642], ["O", 0.1937, 0.506, 0.8025], ["O", 0.1923, 0.08, 0.8652], ["Be", 0.7908, 0.1403, 0.8276], ["O", 0.637, 0.4004, 0.721], ["O", 0.5461, 0.1068, 0.8854], ["Be", 0.6314, 0.2805, 0.8286], ["Be", 0.4839, 0.6005, 0.7783], ["Be", 0.1712, 0.9965, 0.6087], ["O", 0.3155, 0.3721, 0.8967], ["Be", 0.5049, 0.4878, 0.9518], ["Be", 0.707, 0.2517, 0.62], ["O", 0.3698, 0.0226, 0.9056], ["O", 0.605, 0.0328, 0.7553], ["O", 0.0337, 0.999, 0.8505], ["Be", 0.052, 0.6032, 0.6123], ["O", 0.3631, 0.7934, 0.8404], ["Be", 0.978, 0.7969, 0.5942], ["N", 0.5611, 0.2001, 0.7011], ["Be", 0.7126, 0.8405, 0.9476], ["Be", 0.2341, 0.6252, 0.8991], ["Be", 0.9685, 0.8996, 0.8507], ["Be", 0.4452, 0.2147, 0.8029], ["Be", 0.4693, 0.434, 0.6359], ["O", 0.1408, 0.9299, 0.6495], ["Be", 0.6129, 0.7214, 0.7415], ["Be", 0.7525, 0.7764, 0.6092], ["Be", 0.2344, 0.5875, 0.6745], ["O", 0.4411, 0.4947, 0.5932], ["O", 0.2818, 0.2221, 0.6995], ["O", 0.4488, 0.0567, 0.629], ["N", 0.8243, 0.8472, 0.9742], ["N", 0.2557, 0.5892, 0.62], ["N", 0.8291, 0.4708, 0.686], ["Be", 0.306, 0.8824, 0.6232], ["N", 0.8276, 0.7022, 0.6987], ["O", 0.9368, 0.3732, 0.6288], ["Be", 0.9398, 0.1305, 0.9436], ["O", 0.6685, 0.1682, 0.8164], ["N", 0.0111, 0.4056, 0.8362], ["Be", 0.5744, 0.6943, 0.6103], ["N", 0.4307, 0.9568, 0.8073], ["Be", 0.0415, 0.5458, 0.697], ["O", 0.2692, 0.0018, 0.7177], ["Be", 0.8234, 0.4762, 0.7381], ["Be", 0.611, 0.9322, 0.8847], ["Be", 0.7728, 0.0257, 0.9132], ["Be", 0.2066, 0.4902, 0.5938], ["Be", 0.1748, 0.2037, 0.6803], ["N", 0.3187, 0.5889, 0.8651], ["Be", 0.3288, 0.698, 0.7426], ["O", 0.3438, 0.6586, 0.6948], ["O", 0.3638, 0.6173, 0.777], ["N", 0.6332, 0.2913, 0.8858], ["Be", 0.3916, 0.0714, 0.8002], ["O", 0.9734, 0.0839, 0.7619], ["N", 0.521, 0.6686, 0.8701], ["O", 0.7572, 0.102, 0.6818], ["O", 0.6891, 0.9419, 0.9227], ["O", 0.5748, 0.955, 0.6765], ["O", 0.5866, 0.9911, 0.5732], ["Be", 0.2982, 0.1303, 0.7355], ["O", 0.0261, 0.2214, 0.8692], ["O", 0.4849, 0.4587, 0.8986], ["O", 0.8604, 0.7103, 0.7886], ["O", 0.8565, 0.8923, 0.836], ["N", 0.7885, 0.6074, 0.9255], ["O", 0.0113, 0.8838, 0.9335], ["N", 0.2017, 0.2889, 0.8294], ["O", 0.8441, 0.3229, 0.8841], ["O", 0.7435, 0.2276, 0.7449], ["Be", 0.9876, 0.3403, 0.7338], ["O", 0.9106, 0.3649, 0.5382], ["Be", 0.5505, 0.758, 0.9029], ["O", 0.4577, 0.6833, 0.6223], ["N", 0.4763, 0.4955, 0.6811], ["Be", 0.9264, 0.29, 0.8517], ["Be", 0.042, 0.3563, 0.6554], ["O", 0.7701, 0.079, 0.87], ["O", 0.1059, 0.7319, 0.7813], ["O", 0.2683, 0.7919, 0.5935], ["O", 0.4253, 0.349, 0.7374], ["N", 0.3804, 0.8631, 0.6656], ["Be", 0.201, 0.0011, 0.7627], ["O", 0.7149, 0.6674, 0.8393], ["O", 0.7088, 0.3713, 0.8063], ["Be", 0.3828, 0.59, 0.6118], ["O", 0.8847, 0.389, 0.7632], ["Be", 0.8626, 0.3475, 0.6696], ["Be", 0.9603, 0.5084, 0.8643], ["Be", 0.7092, 0.5379, 0.6009], ["O", 0.5568, 0.6936, 0.7834], ["N", 0.6711, 0.8284, 0.7231], ["O", 0.7421, 0.3006, 0.6669], ["Be", 0.3162, 0.297, 0.8497], ["Be", 0.903, 0.921, 0.9472], ["Be", 0.4173, 0.9226, 0.9221], ["N", 0.2539, 0.3686, 0.5864], ["Be", 0.5861, 0.398, 0.8843], ["Be", 0.5525, 0.2145, 0.9044], ["Be", 0.8027, 0.2038, 0.7006], ["Be", 0.3215, 0.8925, 0.7107], ["O", 0.0464, 0.5964, 0.849], ["Be", 0.8866, 0.0043, 0.7651], ["O", 0.5229, 0.2991, 0.8076], ["N", 0.8482, 0.5249, 0.8395], ["O", 0.0305, 0.7983, 0.8579], ["O", 0.1434, 0.6147, 0.7052], ["Be", 0.1735, 0.4312, 0.7197], ["Be", 0.2392, 0.161, 0.8282], ["O", 0.2209, 0.3505, 0.753], ["O", 0.0015, 0.8106, 0.6828], ["Be", 0.6781, 0.6473, 0.9466], ["N", 0.0779, 0.7306, 0.6106], ["O", 0.776, 0.9778, 0.6134], ["O", 0.5299, 0.4892, 0.7756], ["Be", 0.0709, 0.4542, 0.9311], ["O", 0.9195, 0.2452, 0.6951], ["N", 0.8861, 0.8879, 0.7479], ["O", 0.0517, 0.0916, 0.9289], ["Be", 0.411, 0.3615, 0.9264], ["O", 0.412, 0.4255, 0.973], ["Be", 0.3426, 0.0844, 0.6122], ["N", 0.3692, 0.1703, 0.8397], ["Be", 0.8786, 0.588, 0.6858]]}, "definitions": "The barrier for holes is the channel's valence edge less the insulator's, and that for electrons is the insulator's conduction edge less the channel's. By our own rule, the glass's valence edge passes over one filled level for every 20 anions, which in oxides usually puts it 0.2 to 0.7 eV under the highest, and with nitrogen can put it further. Its conduction edge passes over up to as many empty levels that are spread over fewer than ten atoms.", "notes_on_the_results": {"caveats": ["The channel has next to no gap in this calculation, and any that the real one has would lower the barrier for electrons."]}, "run_times": ["r²SCAN and HSE06 on the channel's crystal in our DFT code (8 atoms): 59 s on 16 vCPUs (AMD EPYC).", "melt, quench and vibrations of the glass with PET-MAD, 6 runs (161 atoms): 1,662 to 3,516 s each on 4 vCPUs (AMD EPYC, Intel Xeon).", "r²SCAN relaxation of the glass in our DFT code, 6 runs (161 atoms): 75 to 212 s each on 16 vCPUs (AMD EPYC).", "levels of the glass in our DFT code, once with HSE06 and twice with dielectric-dependent PBE0, 6 runs (161 atoms): 147 to 275 s each on 16 vCPUs (AMD EPYC).", "melt and quench of the insulator on the channel with PET-MAD, 10 runs (334 atoms): 760 to 2,169 s each on 16 vCPUs (AMD EPYC, Intel Xeon).", "r²SCAN relaxation of the stack in our DFT code, 10 runs (334 atoms): 250 to 619 s each on 16 vCPUs (AMD EPYC, Intel Xeon)."]}